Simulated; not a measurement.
{"material": "amorphous Hf₀.₆Si₀.₄O₁.₄₅N₀.₃₆ on InAlAs₂", "family": "amorphous insulators on silicon, germanium and other cubic channels", "design": {"channel": "InAlAs2", "host": "Hf", "guest": "Si", "share": 0.4, "nitrogen": 0.2}, "what": "band alignment of amorphous Hf₀.₆Si₀.₄O₁.₄₅N₀.₃₆ and InAlAs₂(001), as the mean of 10 stacks", "method": "A stack is periodic, with two abrupt interfaces on InAlAs₂(001), and has no native oxide, interlayer, hydrogen or fixed charge. Both of the channel's faces end in Al and In. The insulator has just enough extra anions to take the electrons of the faces' cut bonds. The channel is an unstrained, ordered cell of eight atoms, and not a random alloy. The insulator was melted and quenched between the faces by the learned potential PET-MAD, with every mass set to 25 u, under restraints that keep the channel whole, its back bonds free of anions, the anions apart and the film unpolarised. Then r²SCAN relaxed it for up to about eight steps at one k-point, with the channel's inner planes held, and lined up the two sides by the potentials at their atoms. The insulator's edges are medians over 6 cells of the glass alone, which PET-MAD quenched and r²SCAN relaxed. They are from PBE0 with 1/ε∞ of exact exchange, in one snapshot of PET-MAD's zero-point and 300 K vibrations. The channel's edges are HSE06's at r²SCAN's lattice, with the valence edge raised as spin–orbit coupling raises r²SCAN's. The code is our DFT code, but for the channel's lattice and spin–orbit shift and the glass's ε∞, which are VASP's. The optical permittivity is from r²SCAN in VASP.", "check_against_measurements": {"summary": "This method failed its check, against internal photoemission from one group on 12 channels and photoemission from seven groups on silicon. Between channels, a change in the insulator's conduction edge over the channel's valence edge was 0.68 eV off (root mean square), where 0.5 was allowed and predicting no change gives 0.70. A change of insulator was 0.69 eV off for electrons, against 0.64, and 0.87 for holes, against 0.92. Without silica, both were about twice as far off as predicting no change. Against internal photoemission, the conduction edges of insulators other than silica lay 0.5 eV too low on silicon, on average, and 0.5 eV too high on germanium. Barriers for holes were 0.7 eV too high on average, and Al₂O₃'s and HfO₂'s on silicon 0.9 to 2.3 eV too high. Nine of the alloy channels weren't compared, SiGe among them. The channel's gap, which the barrier for electrons subtracts, is unchecked, as are the density, the permittivity and the bonds.", "properties": {}}, "caveats": ["The potential feels no long-range field, and it sets where the ions near the interface end up, and so the interface's dipole. Melting eight pairs again in r²SCAN moved their mean barriers by up to 0.7 eV, and the standard errors leave that out.", "A stack has a gap if r²SCAN gives it over 0.3 eV at its one k-point. The others are averaged in, and the mean is unsound if they are the majority.", "By our own rule, a cell is partly crystallised if its cations' strongest Bragg peak is over half a perfect crystal's. Glassy ones have 0.15 to 0.4 of it, and some lie between.", "The hybrid's gaps of these glasses can miss those of real films by about 2 eV either way. Silica's is 9.9 eV against a measured 8.9 (Afanas'ev and Stesmans, 2000)."], "percent_of_stacks_with_a_gap": 100.0, "channel_gap_ev": 1.361, "values": {"electron_barrier_ev": 1.953, "hole_barrier_ev": 2.42, "insulator_gap_ev": 5.734, "density_g_cm3": 6.475, "optical_permittivity": 3.71}, "standard_errors_of_sampling": {"electron_barrier_ev": 0.133, "hole_barrier_ev": 0.142, "insulator_gap_ev": 0.168, "density_g_cm3": 0.064, "optical_permittivity": 0.04}, "standard_deviation_between_stacks_ev": 0.254, "with_the_glass_edges_from": {"r2scan": {"electron_barrier_ev": 1.172, "hole_barrier_ev": 1.372}, "hse06": {"electron_barrier_ev": 1.494, "hole_barrier_ev": 1.967}, "dielectric_dependent_pbe0_at_rest": {"electron_barrier_ev": 1.939, "hole_barrier_ev": 2.445}}, "partly_crystallised_but_counted_with_the_rest": {"stacks": "0 of 10", "cells_of_the_glass": "0 of 6"}, "definitions": "The barrier for holes is the channel's valence edge less the insulator's, and that for electrons is the insulator's conduction edge less the channel's. By our own rule, the glass's valence edge passes over one filled level for every 20 anions, which in oxides usually puts it 0.2 to 0.7 eV under the highest, and with nitrogen can put it further. Its conduction edge passes over up to as many empty levels that are spread over fewer than ten atoms.", "run_times": ["r²SCAN and HSE06 on the channel's crystal in our DFT code (8 atoms): 322 s on 16 vCPUs (Intel Xeon).", "melt, quench and vibrations of the glass with PET-MAD, 6 runs (107 atoms): 1,753 to 2,466 s each on 4 vCPUs (AMD EPYC).", "r²SCAN relaxation of the glass in our DFT code, 6 runs (107 atoms): 233 to 1,098 s each on 16 vCPUs (Intel Xeon).", "levels of the glass in our DFT code, once with HSE06 and twice with dielectric-dependent PBE0, 6 runs (107 atoms): 593 to 858 s each on 16 vCPUs (Intel Xeon).", "melt and quench of the insulator on the channel with PET-MAD, 10 runs (248 atoms): 673 to 1,299 s each on 16 vCPUs (AMD EPYC, Intel Xeon).", "r²SCAN relaxation of the stack in our DFT code, 10 runs (248 atoms): 356 to 1,072 s each on 16 vCPUs (AMD EPYC, Intel Xeon)."]}